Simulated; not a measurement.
{"formula": "NiCu5Al2", "space_group": "Pbam", "property": "electric field gradients and quadrupole couplings", "method": {"name": "r²SCAN", "program": "our DFT code", "known_error": "In our tests on 74 crystals, 83 quadrupole couplings of various elements lay typically 10% from the measured ones, and within 25% four times in five, though small ones can be far off."}, "notes": ["The gradients are for atoms at rest. Vzz is the tensor's principal value of largest size. A coupling is the size of eQVzz/h, for the isotope's tabulated quadrupole moment Q (Stone, IAEA, INDC(NDS)-0833, 2021). A site's number counts its element's sites in the structure's order.", "The gradient at Ni is less sure than the known error says. In our repeats of gradients over 0.3 × 10²¹ V/m² that passed our other checks, our DFT code's and VASP's sizes differed by over a quarter at 17 of 48 sites of Ni and 12 of 44 of Ir, against 4% of all others."], "caution": "Some of these results are doubtful; see the notes after them.", "values": {"sites": {"Ni": {"Vzz_1e21_V_per_m2": -2.85, "asymmetry": 0.13, "isotope": "61Ni", "quadrupole_coupling_size_MHz": 11.2, "highest_NQR_line_MHz": 5.61}, "Cu1": {"Vzz_1e21_V_per_m2": -3.13, "asymmetry": 0.41, "Vzz_axis": "at 48° to its shortest bond (to Cu)", "isotope": "63Cu", "quadrupole_coupling_size_MHz": 16.7, "highest_NQR_line_MHz": 8.56}, "Cu2": {"Vzz_1e21_V_per_m2": -2.86, "asymmetry": 0.02, "Vzz_axis": "at 46° to its shortest bond (to Cu)", "isotope": "63Cu", "quadrupole_coupling_size_MHz": 15.2, "highest_NQR_line_MHz": 7.6}, "Cu3": {"Vzz_1e21_V_per_m2": -3.04, "asymmetry": 0.44, "Vzz_axis": "along c", "isotope": "63Cu", "quadrupole_coupling_size_MHz": 16.2, "highest_NQR_line_MHz": 8.35}, "Al": {"Vzz_1e21_V_per_m2": 0.43, "asymmetry": 0.13, "isotope": "27Al", "quadrupole_coupling_size_MHz": 1.54, "highest_NQR_line_MHz": 0.46}}}, "structure": {"cell": {"a": 5.122, "b": 10.258, "c": 3.61}, "sites": [["Ni", "2a", 0, 0, 0], ["Cu", "2c", 0, 0.5, 0], ["Cu", "4g", 0.0148, 0.2509, 0], ["Cu", "4h", 0.2386, 0.6278, 0.5], ["Al", "4h", 0.2311, 0.8805, 0.5]], "relaxed_in": "r²SCAN", "starting_structure": "a calculated one from the Alexandria database"}, "ground_state": {"method": "r²SCAN", "program": "our DFT code", "energy_above_hull_meV_per_atom": 37, "magnetic_order": "none"}, "notes_on_the_results": {"notes": ["By Löwdin's projections, Cu1's d orbitals hold 9.74 electrons, and dxy + dx²−y² − (dxz + dyz)/2 − dz² is −0.02, with z along the axis of Vzz; Cu2's d orbitals hold 9.75 electrons, and dxy + dx²−y² − (dxz + dyz)/2 − dz² is −0.03, with z along the axis of Vzz; Cu3's d orbitals hold 9.74 electrons, and dxy + dx²−y² − (dxz + dyz)/2 − dz² is −0.03, with z along the axis of Vzz. These counts move charge from anions to cations, so they compare only between sites with like neighbours, and to about 0.03 electron. A positive imbalance makes Vzz more positive, but uneven p orbitals, which aren't counted, often outweigh it.", "At Ni and Al, a coarser mesh of k-points may change the gradient by up to a quarter, or by 0.04 × 10²¹ V/m² where it is small."]}, "run_times": {"this_property": ["Our DFT code, r²SCAN single point with electric field gradients, 2 runs (16 atoms): 9 s (448 k-points) and 21 s (1,000 k-points) on 16 vCPUs (AMD EPYC).", "Our DFT code, r²SCAN single point (16 atoms, 448 k-points): 19 s on 16 vCPUs (AMD EPYC).", "Together these used 13 vCPU-minutes."]}}